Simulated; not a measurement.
{"formula": "La5IrS4", "space_group": "I4/mmm", "property": "band gap", "method": {"name": "HSE06, without phonons or spin–orbit coupling", "program": "dft", "known_error": "In our tests HSE06 closed several narrow gaps, of up to 0.3 eV, and an optical one of 0.75 eV. A zero can also be false where the real crystal has a lower symmetry."}, "notes": ["The calculation keeps the crystal's symmetry, so it could miss a gap that needs orbitals or charges to order, or atoms to pair."], "structure": {"cell": {"a": 4.173, "c": 29.325}, "sites": [["La", "2a", 0, 0, 0], ["La", "4e", 0, 0, 0.202], ["La", "4e", 0, 0, 0.4032], ["Ir", "2b", 0, 0, 0.5], ["S", "4e", 0, 0, 0.1018], ["S", "4e", 0, 0, 0.3023]], "relaxed_in": "r²SCAN+rVV10", "starting_structure": "a calculated one from the Alexandria database"}, "values": {"band_gap_eV": 0.0, "band_gap_with_spin_orbit_eV": null}, "ground_state": {"method": "r²SCAN+rVV10", "program": "dft", "energy_above_hull_meV_per_atom": 20, "band_gap_eV": 0.0, "band_gap_with_spin_orbit_eV": 0.0, "magnetic_order": "none"}, "notes_on_the_results": {"notes": ["HSE06 with spin–orbit coupling wasn't run, since so plain a metal would have no gap with it either."]}, "run_times": {"this_property": ["HSE06 single point with band energies (10 atoms, 81 k-points, bands at 9 k-points): 4.3 min on 16 vCPUs (AMD EPYC).", "HSE06 single point (10 atoms, 81 k-points): 84 s on 16 vCPUs (AMD EPYC).", "Together these used 91 vCPU-minutes."]}}